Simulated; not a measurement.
{"formula": "ZrRuIrGa", "space_group": "F-43m", "property": "surface energy and work function", "of": {"face": "(1 0 0)", "terminations": ["RuIr, with ZrGa at 1.57 Å beneath it as cut", "ZrGa, with RuIr at 1.57 Å beneath it as cut"]}, "method": {"name": "r²SCAN on a slab", "program": "dft", "known_error": "In our r²SCAN tests, work functions were 0.2 eV too low on average and up to 0.7 (37 faces of 16 crystals), and five elements' mean surface energies within 21% of measurement; compounds' are untested."}, "notes": ["The surface stress is rough: in our test on one face of a metal, it went from 0.8 to 1.9 N/m with the mesh and the thickness.", "The cut breaks 10.1 Ir–Ga (2.72 Å), 10.1 Ru–Ga (2.72 Å), 10.1 Ru–Ir (3.14 Å), 10.1 Zr–Ga (3.14 Å), 10.1 Zr–Ir (2.72 Å) and 10.1 Zr–Ru (2.72 Å) bonds per nm², for the two new faces together.", "The slab's two sides differ, so its energy and stress are their means, and any pair of numbers is in the order of the terminations.", "The slab is bare and stoichiometric. A learned potential (PET-OMat) chose its cut and starting positions, from which r²SCAN relaxed it, with its middle held. A reconstruction may have been missed, and no other thickness was tried.", "The values leave out spin–orbit coupling."], "caution": "The crystal's structure or ground state is in some doubt; see the notes after the results.", "structure": {"cell": {"a": 6.285}, "sites": [["Zr", "4a", 0, 0, 0], ["Ru", "4c", 0.25, 0.25, 0.25], ["Ir", "4d", 0.75, 0.75, 0.75], ["Ga", "4b", 0.5, 0.5, 0.5]], "relaxed_in": "r²SCAN", "starting_structure": "a calculated one from the Open Quantum Materials Database", "slab": {"atoms": 20, "thickness_A": 15.7, "surface_cell": {"a": 4.44, "b": 4.44, "gamma": 90.0}}}, "values": {"mean_surface_energy_J_per_m2": 2.7, "work_function_eV": [4.22, 3.58], "mean_tensile_surface_stress_averaged_over_directions_N_per_m": 3.7, "outer_atoms_move_out_from_slab_middle_A": [{"Ru": -0.21, "Ir": -0.24}, {"Zr": 0.07, "Ga": 0.01}]}, "ground_state": {"method": "r²SCAN", "program": "dft", "energy_above_hull_meV_per_atom": 0, "magnetic_order": "none"}, "notes_on_the_results": {"notes": ["Another cut of this face gives 2.49 J/m².", "The remaining notes are on the crystal's structure and ground state.", "The ground state's bands, in r²SCAN, touch or overlap only slightly, and that functional can close a real gap."]}, "run_times": {"this_property": ["The learned potential PET-OMat, first guess at the structure, which DFT may not use (4 atoms): 8 s on 4 vCPUs (AMD EPYC).", "The learned potential PET-OMat, screening and relaxations of candidate slabs, 3 runs (at most 112 atoms): from 24 s (1 face) to 60 s (8 faces) on 16 vCPUs (AMD EPYC), summing to 1.8 min.", "r²SCAN relaxation in a fixed cell, 5 runs (cell with vacuum): from 17 s (16 atoms, 81 k-points, 5 steps) to 96 s (32 atoms, 45 k-points, 7 steps) on 16 vCPUs (AMD EPYC), summing to 4.3 min.", "r²SCAN single point, 6 runs: from 12 s (16 atoms, 169 k-points, cell with vacuum) to 82 s (32 atoms, 104 k-points, cell with vacuum) on 16 vCPUs (AMD EPYC), summing to 4.0 min.", "r²SCAN single point, 4 runs: from 47 s (4 atoms, 3,042 k-points) to 89 s (4 atoms, 3,510 k-points) on 4 vCPUs (AMD EPYC), summing to 4.3 min.", "Together these used 3.0 vCPU-hours.", "These runs were for 5 cuts of its faces together."]}}